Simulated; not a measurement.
{"formula": "V3Ge", "space_group": "Pm-3n", "property": "dilute substitutional solute", "of": {"solute": "W"}, "method": {"name": "r²SCAN supercell, relaxed in a fixed cell and corrected for its strain", "program": "dft", "known_error": "In pure non-magnetic metals, plain r²SCAN missed 22 measured heats of solution by 0.13 eV on average and up to 0.5, 32 changes of volume by 0.6 Å³ and up to 3.8, with transition metals' the worst, and 18 bindings with a vacancy by 0.07 eV and up to 0.2, and all three heats at saturation were 0.3 to 0.7 eV too high; no compound was checked; no magnet was checked in this functional."}, "notes": ["One atom of W took the place of one of Ge or V in a ferromagnetic supercell of 64 atoms that repeats every 9.5 Å, and the atoms were relaxed in the fixed cell. Each of two unlike sites was calculated."], "caution": "Some of these results are doubtful; see the notes after them.", "structure": {"cell": {"a": 4.736}, "sites": [["V", "6c", 0.25, 0, 0.5], ["Ge", "2a", 0, 0, 0]], "relaxed_in": "r²SCAN", "starting_structure": "a measured one from the Crystallography Open Database"}, "values": {"heat_of_solution_from_its_element_eV": null, "heat_of_solution_at_saturation_eV": null, "change_of_volume_Å3_per_solute_atom": null}, "ground_state": {"method": "r²SCAN", "program": "dft", "energy_above_hull_meV_per_atom": 0, "magnetic_order": "ferromagnetic", "kind_of_order_is_decided_in_this_method": false}, "notes_on_the_results": {"notes": ["With the W on V, a check fails. It changes the moments of atoms over 5.3 Å away by up to 0.3 μB, so the supercell has left the crystal's magnetic state. So the numbers below are only as calculated, and none counts as a value.", "Its heat of solution on Ge is −0.18 eV, counted from bcc W (space group Im-3m), so dissolving it gives off heat. That is for the growth of the host that favours the solute most, with a chemical potential, counted from the element at 0 K, of −1.46 eV for Ge, in equilibrium with solid V₇Ge (structure by analogy). The heat would be 0.10 eV on V, in the growth that favours each. So those differences needn't be site preferences. The W prefers the site of Ge to that of V by 0.56 eV where the host is grown poorest in Ge, and the site of V to that of Ge by 0.57 eV where it is poorest in V. At saturation the heat on Ge is −0.04 eV, with chemical potentials, counted from the elements at 0 K, of −0.14 eV for W and −1.46 eV for Ge, in equilibrium with solid V₇Ge (structure by analogy) and solid V₄W₅ from OQMD. That heat depends on how stable solid V₇Ge and solid V₄W₅ really are, for which only a predicted structure was used. With little or no cost even then, it may dissolve far beyond the dilute limit, or form a compound that isn't listed.", "With the W on Ge, relaxing moves the nearest atoms: 12 V by 0.01 Å outwards. The W stays on the site, and as nearest neighbours has 12 V at 2.66 Å. By the cell's stress and the host's bulk modulus, each atom of W would swell the crystal by 2.5 Å³, or 19% of a mean atom's volume. The W has next to no moment. It changes the crystal's net moment by −2.28 μB. The supercell loses most of its net moment, so a lone defect's effect on the moment may be very different.", "No site between the atoms was calculated. Each cell was relaxed again after the W had been pushed 0.3 Å off its place, so that no symmetry could hold it. That gained no more than 0.02 eV. A lower form may still have been missed. Zero-point motion and the entropy of vibrations are left out.", "The remaining notes are on the crystal's structure and ground state.", "The magnetic order is undecided, since the lowest states are too close to rank with confidence. DFT often gives a metal weak moments that the real one lacks, so this one's may not be real."]}, "run_times": {"this_property": ["Choice of a supercell: 2 s on 16 vCPUs (Intel Xeon).", "r²SCAN single point, 6 runs (8 atoms, 2,048 k-points, spin-polarised): 25 to 40 s each on 4 vCPUs (AMD EPYC), summing to 3.3 min.", "r²SCAN single point, 6 runs (64 atoms): from 22 s (3×3×3 k-mesh, spin-polarised) to 7.5 min (256 k-points, spin-polarised) on 16 vCPUs (AMD EPYC), summing to 15 min.", "r²SCAN relaxation in a fixed cell, 9 runs (64 atoms, 3×3×3 k-mesh): from 43 s (spin-polarised, 5 steps) to 7.4 min (spin-polarised, 7 steps) on 16 vCPUs (AMD EPYC), summing to 29 min.", "Together these used 12 vCPU-hours.", "Its runs, timed or not, include those on the perfect crystal, but not any shared ones behind its elements' energies and its competing phases."]}}